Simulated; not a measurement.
{"formula": "Sr2Hf3O8", "space_group": "C2/m", "property": "band gap", "method": {"name": "HSE06, without phonons or spin–orbit coupling, but for the values that name the coupling", "program": "dft"}, "notes": ["HSE06's band edges were sought on its k-mesh, at points where the ground state's bands lie at or near their edges, and where its own levels pointed to a narrower gap. So a place that symmetry doesn't fix is usually taken from those bands, and is only rough.", "The change that spin–orbit coupling makes to the gap is from HSE06 made self-consistent with it.", "Coordinates of k are in the reciprocal axes of the conventional cell."], "values": {"band_gap_eV": 5.95, "gap_type": "indirect", "valence_top_at": "near k = (0, 0.49, 0.5)", "conduction_bottom_at": "zone-boundary point k = (0, 0, 0.5)", "least_direct_gap_eV": 6.15, "least_direct_gap_at": "Γ", "band_gap_with_spin_orbit_eV": 5.95, "least_direct_gap_with_spin_orbit_eV": 6.13}, "structure": {"cell": {"a": 11.861, "b": 6.515, "c": 5.451, "beta": 110.73}, "sites": [["Sr", "4i", 0.2799, 0, 0.8408], ["Hf", "2a", 0, 0, 0], ["Hf", "4h", 0, 0.2629, 0.5], ["O", "4i", 0.0961, 0, 0.4073], ["O", "4i", 0.3968, 0, 0.5441], ["O", "8j", 0.1027, 0.2169, 0.8913]], "relaxed_in": "r²SCAN", "starting_structure": "a calculated one from the Alexandria database"}, "ground_state": {"method": "r²SCAN", "program": "dft", "energy_above_hull_meV_per_atom": 69, "band_gap_eV": 4.85, "band_gap_with_spin_orbit_eV": 4.85, "magnetic_order": "none"}, "notes_on_the_results": {"on_the_method": {"known_error": "In our tests on crystals other than halides to which it gave 4 to 6 eV, HSE06 missed 14 measured band gaps by 0.4 eV on average, nearly always too narrow, and 28 edges of absorption by as much, either way."}}, "run_times": {"this_property": ["HSE06 single point with band energies, 2 runs (13 atoms): 22 s (24 k-points, bands at 2 k-points) and 48 s (30 k-points, bands at 5 k-points) on 16 vCPUs (AMD EPYC).", "HSE06+SOC single point with band energies (13 atoms, 24 k-points, bands at 2 k-points): 2.2 min on 16 vCPUs (AMD EPYC).", "Together these used 54 vCPU-minutes."]}}